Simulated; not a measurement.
{"formula": "ZnS", "space_group": "P6_3mc", "property": "surface energy and band edges", "of": {"face": "(2 1 -3 0)", "termination": "ZnS (out of Zn3S3), with Zn2S2 (out of Zn3S3) at 0.42 Å and Zn2S2 at 0.83 Å beneath it as cut"}, "method": {"name": "r²SCAN on a slab", "program": "dft", "known_error": "In our r²SCAN tests on ten faces, ionisation energies were 0.8 eV too low on average and up to 1.7 (MgO and ZnO), and seven faces' affinities 0.4 eV off on average and up to 1.2; the surface energy is untested."}, "notes": ["The band edges are the crystal's own, and leave out the face's states in the gap.", "The cut isn't flat, but goes round some atoms.", "The cut breaks 9.6 Zn–S (2.33 Å) bonds per nm², for the two new faces together.", "The slab is bare and stoichiometric. A learned potential (PET-OMat) chose its cut and starting positions, from which r²SCAN relaxed it, with its middle held. A reconstruction may have been missed.", "The remaining notes are on the crystal's structure and ground state.", "The gap in r²SCAN is typically 20 to 30% too narrow, by our tests."], "values": {"surface_energy_J_per_m2": 0.64, "ionisation_energy_eV": 6.35, "electron_affinity_eV": 3.63, "gap_at_face_eV": 2.28, "filled_surface_states_above_valence_top_eV": 0.44, "tensile_surface_stress_averaged_over_directions_N_per_m": 0.1, "outer_atoms_move_out_from_slab_middle_A": {"Zn": -0.52, "S": 0.09}}, "measured": ["Measured on ZnS (cubic, F-43m): electron affinity 3.9 eV (298 K).", "Measured on ZnS (zincblende, F-43m): electron affinity 3.9 eV.", "Measured on ZnS (phase not stated): ionisation energy 7.5 eV.", "Measured on ZnS (phase not stated): ionisation energy 7.6 eV."], "structure": {"cell": {"a": 3.81, "c": 24.913}, "sites": [["Zn", "2a", 0, 0, 0], ["Zn", "2b", "1/3", "2/3", 0.1249], ["Zn", "2b", "1/3", "2/3", 0.3751], ["Zn", "2b", "1/3", "2/3", 0.75], ["S", "2a", 0, 0, 0.0937], ["S", "2b", "1/3", "2/3", 0.2186], ["S", "2b", "1/3", "2/3", 0.4688], ["S", "2b", "1/3", "2/3", 0.8438]], "relaxed_in": "r²SCAN", "starting_structure": "a measured one from the Crystallography Open Database", "slab": {"atoms": 224, "thickness_A": 17.5, "surface_cell": {"a": 10.08, "b": 24.91, "gamma": 90.0}}}, "ground_state": {"method": "r²SCAN", "program": "dft", "energy_above_hull_meV_per_atom": 0, "magnetic_order": "none"}, "notes_on_the_results": {"notes": ["A calculation of the band edges in HSE06 failed.", "Another cut of this face gives 0.67 J/m²."]}, "run_times": {"this_property": ["The learned potential PET-OMat, first guess at the structure, which DFT may not use (16 atoms): 11 s on 4 vCPUs (AMD EPYC).", "The learned potential PET-OMat, screening and relaxations of candidate slabs, 5 runs: from 10 s (at most 128 atoms) to 5.0 min (at most 128 atoms, 12 faces) on 16 vCPUs, summing to 12 min.", "r²SCAN relaxation in a fixed cell (96 atoms, 3 k-points, cell with vacuum, 3 steps): 90 s on 4 vCPUs (AMD EPYC 9R45).", "r²SCAN relaxation in a fixed cell, 9 runs (cell with vacuum): from 39 s (64 atoms, 5 k-points, 5 steps) to 4.0 min (224 atoms, 2 k-points, 6 steps) on 16 vCPUs (AMD EPYC), summing to 17 min.", "r²SCAN single point, 5 runs: from 11 s (16 atoms, 40 k-points) to 4.3 min (96 atoms, 4 k-points, cell with vacuum) on 4 vCPUs, summing to 6.0 min.", "r²SCAN single point, 17 runs: from 23 s (96 atoms, 2 k-points, cell with vacuum) to 4.8 min (96 atoms, 45 k-points, cell with vacuum) on 16 vCPUs (AMD EPYC), summing to 26 min.", "r²SCAN single point with band energies, 5 runs (cell with vacuum): from 3.7 min (96 atoms, 16 k-points, bands at 15 k-points) to 17 min (224 atoms, 2 k-points, bands at 9 k-points) on 16 vCPUs (AMD EPYC), summing to 40 min.", "r²SCAN single point with band energies (16 atoms, 36 k-points, bands at 1 k-point): 7 s on 4 vCPUs (Intel Xeon).", "HSE06 single point (16 atoms, 36 k-points): 21 s on 16 vCPUs (AMD EPYC).", "HSE06 single point (96 atoms, 2 k-points, cell with vacuum): 16 min on 32 vCPUs (AMD EPYC).", "HSE06 single point, 2 runs (64 atoms, 5 k-points, cell with vacuum): 47 to 48 min each on 16 vCPUs (AMD EPYC).", "HSE06 single point, out of memory, 2 runs (144 atoms, 2 k-points, cell with vacuum): 76 to 99 s each on 16 vCPUs (AMD EPYC).", "Together these used 61 vCPU-hours.", "These runs were for 5 cuts of its faces together."]}}